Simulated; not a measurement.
{"formula": "C16H16N4O", "space_group": "P-1", "property": "Bader charges", "method": {"name": "r²SCAN+rVV10, with Bader's analysis of the density", "program": "our DFT code", "known_error": "In our tests on over 100 crystals, our DFT code's and VASP's mean charges of an element differed by 0.01 e in the median, and by about 0.3 e at most, in perchlorates, where our DFT code's match a calculation with all the electrons."}, "notes": ["Sites are numbered by element in the order of the structure's list, and are given only where an element's atoms differ by 0.05 e or more.", "A Bader charge is not an oxidation state: in a salt it's usually smaller, and in an alloy it also counts how the atoms share the space.", "Our own script averages the atoms' charges, and gives any maximum of the density on a bond between two like atoms of a non-metal or metalloid to those atoms.", "The remaining notes are on the crystal's structure and ground state.", "In a crystal of molecules, the gap in r²SCAN+rVV10 was typically 35 to 45% narrower than by G₀W₀ in our tests."], "values": {"mean_charges_e": {"C": 0.26, "H": 0.1, "O": -1.28, "N": -1.12}, "charges_of_unlike_sites_e": {"C1": 0.51, "C2": -0.04, "C3": 0.46, "C4": 0.36, "C5": -0.04, "C6": 1.33, "C7": -0.07, "C8": 0.69, "C9": 0.32, "C10": -0.01, "C11": -0.04, "C12": 0.37, "C13": -0.05, "C14": -0.02, "C15": -0.04, "C16": 0.39, "H1": 0.1, "H2": 0.07, "H3": 0.06, "H4": 0.08, "H5": 0.05, "H6": 0.06, "H7": 0.08, "H8": 0.06, "H9": 0.06, "H10": 0.07, "H11": 0.05, "H12": 0.09, "H13": 0.07, "H14": 0.07, "H15": 0.1, "H16": 0.53, "N1": -0.9, "N2": -1.31, "N3": -0.89, "N4": -1.36}, "mean_basin_volumes_Å3": {"C": 10.2, "H": 6.1, "O": 16.6, "N": 12.9}}, "structure": {"cell": {"a": 7.341, "b": 7.047, "c": 13.441, "alpha": 80.68, "beta": 81.97, "gamma": 86.29}, "sites": [["C", "2i", 0.0515, 0.2287, 0.0128], ["C", "2i", 0.0758, 0.2927, 0.6673], ["C", "2i", 0.1223, 0.7193, 0.0156], ["C", "2i", 0.14, 0.3823, 0.7399], ["C", "2i", 0.1327, 0.3544, 0.5649], ["C", "2i", 0.1814, 0.2556, 0.9216], ["C", "2i", 0.1994, 0.0938, 0.3258], ["C", "2i", 0.239, 0.0901, 0.1315], ["C", "2i", 0.2444, 0.5695, 0.1771], ["C", "2i", 0.2658, 0.5274, 0.7108], ["C", "2i", 0.2562, 0.5009, 0.535], ["C", "2i", 0.2858, 0.0471, 0.2329], ["C", "2i", 0.3085, 0.0098, 0.401], ["C", "2i", 0.3019, 0.7196, 0.9502], ["C", "2i", 0.3242, 0.5855, 0.6081], ["C", "2i", 0.4587, 0.9153, 0.3527], ["H", "2i", -0.0173, 0.1758, 0.691], ["H", "2i", 0.0713, 0.1774, 0.3358], ["H", "2i", 0.0795, 0.2878, 0.5084], ["H", "2i", 0.2111, 0.4198, 0.2032], ["H", "2i", 0.2548, 0.6412, 0.2419], ["H", "2i", 0.2823, 0.0157, 0.4815], ["H", "2i", 0.3142, 0.5953, 0.7682], ["H", "2i", 0.2853, 0.8027, 0.8761], ["H", "2i", 0.299, 0.5502, 0.455], ["H", "2i", 0.3436, 0.0499, 0.0714], ["H", "2i", 0.3505, 0.5726, 0.9403], ["H", "2i", 0.3763, 0.5777, 0.1287], ["H", "2i", 0.4213, 0.6993, 0.5857], ["H", "2i", 0.4074, 0.7824, 0.9829], ["H", "2i", 0.4271, 0.1674, 0.6171], ["H", "2i", 0.4694, 0.1225, 0.8021], ["O", "2i", 0.3529, 0.2281, 0.9066], ["N", "2i", 0.0772, 0.3271, 0.8442], ["N", "2i", 0.0831, 0.1741, 0.1121], ["N", "2i", 0.1075, 0.6669, 0.1171], ["N", "2i", 0.4444, 0.9402, 0.2519]], "relaxed_in": "r²SCAN+rVV10", "starting_structure": "a measured one from the Crystallography Open Database"}, "ground_state": {"method": "r²SCAN+rVV10", "program": "our DFT code", "energy_above_hull_meV_per_atom": 218, "magnetic_order": "none"}, "notes_on_the_results": {"notes": ["The basins leave out 3% of the cell, where the density is under 0.001 electrons per bohr³."]}, "run_times": {"this_property": ["Our DFT code, r²SCAN+rVV10 single point with Bader charges (74 atoms, 72 k-points): 44 s on 16 vCPUs (AMD EPYC)."]}}